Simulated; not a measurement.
{"formula": "Ni5Ga2Al", "space_group": "I4/mmm", "property": "optical response and colour of a metal", "method": {"name": "r²SCAN", "program": "dft", "known_error": "In our tests on 21 metals, its reflectance near 633 nm missed the measured one by 4 percentage points in the median, but by 19 to 28 in copper, TiN and AuAl₂, and in an earlier test by 38 in VN."}, "notes": ["The spectrum is that of independent particles, without local fields or spin–orbit coupling. The free electrons' damping isn't calculated, but taken as 0.1 eV. The transitions between bands are smeared by 0.1 eV, and their lifetimes, which would smooth peaks and dips, are left out.", "A reflectance is a flat surface's at normal incidence, and the colour is that of its mirror reflection in daylight. They and ε are means over polarisations. The film is free-standing and has that mean ε, and the sunlight is AM1.5G. The sphere is far smaller than the wavelength, and a value for a range is a mean over photon energy.", "The lowest plasmon is taken as the first energy at which ε₁ rises through zero with an ε₂ under 2, or under 5 if that zero is sharp. The strongest peak of energy loss can lie far higher. Over 8 eV ε₁ often grazes zero, so the plasmon can be many eV wide, and another zero could have counted. Its energy hasn't been tested against measurement."], "structure": {"cell": {"a": 3.718, "c": 13.259}, "sites": [["Ni", "2a", 0, 0, 0], ["Ni", "8g", 0, 0.5, 0.1258], ["Ga", "4e", 0, 0, 0.2463], ["Al", "2b", 0, 0, 0.5]], "relaxed_in": "r²SCAN", "starting_structure": "a calculated one from the Alexandria database"}, "values": {"unscreened_plasma_energy_of_free_electrons_eV": 4.68, "least_unscreened_plasma_energy_over_polarisations_eV": 4.1, "polarisation_of_plasmon_and_onset": "along c", "lowest_plasmon_eV": 17.95, "interband_onset_eV": null, "reflectance_percent": {"450 nm": 43, "550 nm": 57, "633 nm": 62, "650 nm": 62}, "permittivity_at_633_nm": {"ε1": -8.1, "ε2": 16}, "interband_ε2": {"0.5 eV": 58, "0.75 eV": 37, "1 eV": 49, "1.25 eV": 35, "1.5 eV": 26, "2 eV": 15, "3 eV": 7.4, "5 eV": 12}, "plasmonic_quality_−ε1/ε2_at_633_nm": 0.5, "colour_CIELAB": {"L*": 80, "a*": -1, "b*": 14, "C*": 14}, "sunlight_absorbed_by_an_opaque_piece_percent": 39, "daylight_through_a_10_nm_film_percent": 33, "width_of_hyperbolic_range_eV": 0.0, "absorption_of_a_small_sphere_in_water_um2_per_um3": {"400 to 700 nm": 23, "700 to 1350 nm": 4.5}, "mean_interband_ε2_from_800_to_2500_nm": 40}, "ground_state": {"method": "r²SCAN", "program": "dft", "energy_above_hull_meV_per_atom": 58, "magnetic_order": "none"}, "notes_on_the_results": {"notes": ["The free electrons' plasma energy is 4.68 eV (4.1 across c and 5.7 along c). The plasmon is given for light polarised along c, where the crystal conducts best. That polarisation's ε₁ first rises through zero at 3.26 eV, but with an ε₂ of 7.7 that is too damped to count as a plasmon. The lowest zero that is sharp, or has little loss, is the plasmon at 17.95 eV.", "Up to 8 eV, the mean ε₂ of the transitions between bands has a local peak of 13 at 5.1 eV. For light polarised along c, the ε₂ of the transitions between bands is already over 1 at 0.3 eV, the lowest energy that is looked at, so no onset is given. A clear window, in which it stays under 1 just above the plasmon, is looked for only where the plasmon lies under 5 eV.", "At 633 nm, by axis, ε is −4.6 + 16i across c and −15 + 16i along c. Depending on the polarisation, it reflects 56% across c and 72% along c, a contrast of 16 points.", "Between 0.5 and 5 eV, a small sphere of it in water absorbs with its most prominent peak at 2.86 eV, where its cross-section for each volume is 34 μm² per μm³ and ε is −2.5 + 7.8i for the polarisation that absorbs most. The sphere's plasmon needs ε₁ near −3.5 and a small ε₂.", "From 4.61 eV to 5.18 eV, ε₁ is negative for one polarisation and positive for another, and that is the widest of several such stretches. But to count as hyperbolic it has to be larger in size than ε₂ in both, and no such range is 0.05 eV wide. Within that stretch it comes nearest at 4.76 eV, where ε is 5.5 + 12i across c and −2.1 + 11i along c.", "The remaining notes are on the crystal's structure and ground state.", "Another structure of this formula, one from OQMD in space group Cmmm, lies 45 meV per atom below the crystal."]}, "run_times": {"this_property": ["r²SCAN single point with independent-particle optics (8 atoms, 800 k-points, 400-point k-mesh for the optics, 117 bands, k·p interpolation between the k-points): 72 s on 4 vCPUs (AMD EPYC)."]}}